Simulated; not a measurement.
{"step": "Ti(CH3C(CH2)CH3)CpCl2* → TiCpCl2* + CH3C(CH2)CH3*", "abbreviations": {"Cp": "cyclopentadienyl, C5H5"}, "face": "γ-TiAl(110)", "about": "Part of a network of reactions for the thermal atomic layer deposition of TiAl on itself. The slab was cut from the crystal at rev-vdW-DF2's lattice (a = 2.808, c = 4.064 Å), and is 8.4 Å thick, with its lowest 57% of atoms held and Al outermost. Its indices are those of the usual four-atom cell, whose a is √2 times that one. In rev-vdW-DF2 it had the lowest surface energy, by only 1 to 3%, of 8 endings of 5 low-index faces that aren't polar, each in its smallest cell, at chemical potentials midway between those of the film's equilibria with its two neighbouring solids. In rev-vdW-DF2's tests of this slab with Cl, CO and an adatom, a finer k-mesh than the energies' moved an energy of adsorption by up to 0.02 eV (1.3%), a wider cell (where the site was the same) by 0.02 eV (1.4%), and more held layers by 0.09 eV (6.0%), where the percentages are of those energies' mean size. The film is taken to be this form of the crystal, though it may grow in another, or be amorphous. The clean slab has no moment in rev-vdW-DF2, but r²SCAN+rVV10 has a magnetic state that is 5 meV an atom lower, which isn't used.", "method": "Plane-wave PAW DFT in our DFT code. rev-vdW-DF2 made the structures and vibrations, from starts that learned potentials proposed, and r²SCAN+rVV10, optB88-vdW and RPBE are single points on those structures. optB88-vdW is close kin to rev-vdW-DF2, so their agreement shows little, and RPBE has no dispersion, so it binds large fragments too weakly. A star marks what is adsorbed. Each fragment is alone in its cell on a clean face, where a film that grows is crowded and rough. Energies are electronic, with no zero-point energy unless they say so. The slab is Al64Ti48, with its lowest 64 atoms held, in a cell of 1.83 nm² by 27.5 Å, with a dipole correction. Its k-mesh is 2×2 shifted for structures and 2×2 shifted for energies, which are extrapolated from a Gaussian smearing of 0.2 eV. Each energy had a search for lower electronic states. rev-vdW-DF2's also tested for a magnet, and the other methods have spin only where it found one. Wavenumbers are with the slab held still, so by the reduced mass the stretch of a bond to one of its atoms is too low, by up to about half where that atom is much the lighter. Reactants and products are each at their lowest found, and apart, from runs that aren't among those timed here. Atoms count as bonded within 1.22 times the sum of their covalent radii plus 0.1 Å, and hollows of different stacking aren't told apart.", "search": "The learned potential PET-MAD began 32 scans, and refined the lowest, which it also tried at 24 other places. Another learned potential climbed from 32 copies of the lowest tops. DFT tried 4 of the lowest paths, and a lower one may exist. Moves between sites and conformers are taken to be faster than the step. One calculator jumped between all these structures, which is the likely cause of any warning on its trajectory's energy.", "known_errors": ["Against 15 barriers of small molecules on Ru, Rh, Ir and NiAl, derived from measurements (three are those of functionals that match molecular beams, one of them RPBE), the mean absolute error was 0.41 eV (46% of the mean size) in rev-vdW-DF2, 0.50 (55%) in r²SCAN+rVV10, 0.35 (39%) in optB88-vdW and 0.16 (18%) in RPBE. On average rev-vdW-DF2 put the 7 from the gas 0.56 eV (77%) too low, the 5 splittings on the surface 0.29 eV (31%) too low and the 3 recombinations 0.28 eV (22%) too high. In rev-vdW-DF2, 29 differences between them of over 0.2 eV (0.87 on average) were 58% off, and 86% had the right sign. So rev-vdW-DF2 missed our pass mark (0.2 eV and 25%, with differences under 50% off and 85% right in sign). RPBE met it. Trends between faces are barely tested. No measured case had a halogen, a precursor or a large ligand, or was on Mo or a silicide.", "In all 26 whole reactions that were checked against tabulated enthalpies (of metal halides, carbonyls and RuO₄), all four methods put the way from the gaseous precursor to the film too far uphill, by a mean 1.6 to 1.9 eV a molecule (47% to 57% of the mean size). Their spread doesn't show this error, and how it's shared among the steps is unknown.", "A random 162 steps were searched again on PET-MAD alone, about three times as hard and from another seed. In rev-vdW-DF2 its top was over 0.1 eV lower (about 14% of a typical barrier) in 24, and that much higher in 11. Only 10 of the lower ones were converged saddles that lead to the products, and those were at most 0.5 eV lower.", "As a test of the program alone, VASP made r²SCAN+rVV10 single points on the same structures for 1099 steps of smaller fragments without spin. Its barriers differed from our DFT code's by a mean 0.004 eV (0.6% of their mean size), and by at most 0.03."], "outcome": "On the lowest proposed path DFT found no saddle, and its start relaxed straight to the products. The top is no stationary point: DFT relaxed it with its reacting coordinates held where PET-MAD's path was highest, and with springs on any other bond within the adsorbate that was about to part.", "top_above_the_reactants_eV": {"optB88-vdW": 0.15, "RPBE": 0.18}, "reaction_energy_eV": {"rev-vdW-DF2": -1.04, "r²SCAN+rVV10": -1.0, "optB88-vdW": -0.95, "RPBE": -1.0, "range": "0.09 eV, 9% of their mean size (0.09 eV without RPBE)", "signs": "agree"}, "rates": {"about": "By transition-state theory, at kT/h over the highest in free energy of the top and the two sides, with no tunnelling, diffusion or count of equivalent paths. Where two fragments meet, a constant is per site, and is to be multiplied by both coverages. The adsorbate's atoms vibrate harmonically on a rigid slab, with imaginary modes and those under 50 cm⁻¹ raised to that, which understates the entropy of what is loosely bound.", "°C": [200, 300, 400], "forward": {"rev-vdW-DF2_zero_point_change_to_the_top_eV": -0.02, "rev-vdW-DF2_prefactor_over_the_top_at_300_°C_per_s": "1.5e+13", "log10_rate_constant_per_s": {"rev-vdW-DF2": [11.4, 11.8, 12.1], "r²SCAN+rVV10": [10.4, 10.9, 11.3], "optB88-vdW": [11.7, 12.0, 12.2], "RPBE": [11.4, 11.7, 12.0], "range": [1.3, 1.1, 0.9], "range_without_RPBE": [1.3, 1.1, 0.9]}}, "backward": {"rev-vdW-DF2_zero_point_change_to_the_top_eV": 0.0, "rev-vdW-DF2_prefactor_over_the_top_at_300_°C_per_s": "4.2e+11", "log10_rate_constant_per_s": {"rev-vdW-DF2": [-1.3, 0.9, 2.5], "r²SCAN+rVV10": [-2.0, 0.4, 2.0], "optB88-vdW": [-0.1, 1.9, 3.3], "RPBE": [-0.9, 1.3, 2.8], "range": [1.9, 1.5, 1.3], "range_without_RPBE": [1.9, 1.5, 1.3]}}}, "in_rev-vdW-DF2": {"apart": {"Ti(CH3C(CH2)CH3)CpCl2*": "C to 1 Al; Cl to 1 Al", "TiCpCl2*": "Ti to 4 Al and 1 Ti; Cl to 1 Al (×2)", "CH3C(CH2)CH3*": "no bond to the slab"}, "along_the_path": {"top": {"eV_against_the_top_on_the_structures_mesh": 0.0, "parting_Ti1–C2_Å": 2.52, "bonded": "Ti to 1 Al; Cl to 1 Al (×2)"}, "after": {"eV_against_the_top_on_the_structures_mesh": -1.01, "parting_Ti1–C2_Å": 5.55, "bonded": "Ti to 4 Al and 1 Ti; Cl to 1 Al (×2)"}}, "at_the_top": {"bonds_to_the_slab_Å": {"Ti1–Al(s)": [3.14], "Cl24–Al(s)": [2.34], "Cl25–Al(s)": [2.34]}, "own_bonds_Å": {"Ti1–C2": 2.52, "C2–C5": 1.36, "C5–C6": 1.5, "C5–C10": 1.5, "Ti1–C14": 2.33, "Ti1–C16": 2.38, "C14–C16": 1.43, "Ti1–C18": 2.41, "C16–C18": 1.42, "Ti1–C20": 2.4, "C18–C20": 1.41, "Ti1–C22": 2.35, "C14–C22": 1.42, "C20–C22": 1.42, "Ti1–Cl24": 2.51, "Ti1–Cl25": 2.49}, "bader_charge_e": -0.7, "bader_charges_e": {"Ti1": 1.46, "C2": -0.19, "C5": -0.01, "C6": 0.01, "C10": 0.01, "C14": -0.16, "C16": -0.2, "C18": -0.12, "C20": -0.13, "C22": -0.14, "Cl24": -0.82, "Cl25": -0.82}, "work_function_eV": {"clean": 4.27, "with_it": 3.73}, "moment_of_the_cell_μB": 1.44, "largest_move_of_a_slab_atom_Å": 0.15, "wavenumbers_cm-1": "35 39 43 61 71 77 83 102 113 124 141 147 153 175 182 197 212 217 239 246 294 310 340 389 445 448 584 592 714 784 798 806 811 820 825 830 879 905 927 945 996 1001 1012 1037 1051 1054 1057 1124 1249 1277 1347 1352 1356 1364 1365 1403 1414 1423 1424 1427 1438 1571 2885 2894 2943 2962 3033 3044 3048 3081 3109 3129 3135 3147 3156", "structure_Å": "Ti1 0.00 0.00 2.74; C2 -0.56 1.80 4.42; H3 0.44 1.70 4.83; H4 -1.34 1.15 4.81; C5 -0.93 2.96 3.80; C6 0.05 4.05 3.53; H7 1.09 3.75 3.71; H8 -0.03 4.44 2.50; H9 -0.19 4.91 4.18; C10 -2.35 3.26 3.46; H11 -2.49 3.28 2.36; H12 -2.62 4.27 3.82; H13 -3.05 2.53 3.87; C14 1.50 -1.73 3.16; H15 2.39 -1.81 2.53; C16 0.24 -2.36 2.92; H17 0.02 -3.10 2.16; C18 -0.64 -1.97 3.97; H19 -1.68 -2.26 4.05; C20 0.07 -1.13 4.85; H21 -0.33 -0.67 5.76; C22 1.39 -0.98 4.36; H23 2.18 -0.38 4.80; Cl24 2.04 1.43 2.47; Cl25 -2.48 0.03 2.48; Al(s) -0.13 -1.63 0.06; Al(s) 2.21 1.63 0.14; Al(s) -2.45 -0.01 0.15"}}, "notes": ["Whatever has over nine atoms other than H is in a wider cell than the rest. Each energy is taken against its own cell's clean slab."], "doubts": ["Some of these results are doubtful; see the notes after them."], "notes_on_the_results": {"doubts": ["TiCpCl2* has a moment, but r²SCAN+rVV10 would make the whole slab a magnet. So that method ran without spin, and its energy includes rev-vdW-DF2's change with spin, of -0.02 eV.", "TiCpCl2* has a moment in RPBE that differs from rev-vdW-DF2's by over 2 μB, so that energy may include the slab's own magnetism.", "The top has a moment, but r²SCAN+rVV10 would make the whole slab a magnet. So that method ran without spin, and its energy includes rev-vdW-DF2's change with spin, of -0.18 eV.", "The top has a moment in RPBE that differs from rev-vdW-DF2's by over 2 μB, so that energy may include the slab's own magnetism."]}, "run_times": ["a search for a fragment's poses with the learned potential PET-MAD (137 atoms): 1,420 s on 16 vCPUs (Intel Xeon).", "a search for a step's saddles with the learned potential PET-MAD (137 atoms): 1,982 s on 16 vCPUs (Intel Xeon).", "rev-vdW-DF2 search for a saddle and its ends in our DFT code, with the learned potential PET-MAD choosing the steps, 2 runs (137 atoms): 2,493 to 4,041 s each on 16 vCPUs (AMD EPYC).", "rev-vdW-DF2 relaxation of a slab in our DFT code (112 atoms): 58 s on 16 vCPUs (AMD EPYC).", "rev-vdW-DF2 single point on a slab in our DFT code, with a search for lower electronic states, 4 runs (112 to 137 atoms): 32 to 489 s each on 16 vCPUs (AMD EPYC).", "r²SCAN+rVV10 single point on a slab in our DFT code, with a search for lower electronic states, 2 runs (112 to 137 atoms): 96 to 469 s each on 16 vCPUs (AMD EPYC, Intel Xeon).", "optB88-vdW single point on a slab in our DFT code, with a search for lower electronic states, 2 runs (112 to 137 atoms): 53 to 381 s each on 16 vCPUs (AMD EPYC).", "RPBE single point on a slab in our DFT code, with a search for lower electronic states, 2 runs (112 to 137 atoms): 35 to 443 s each on 16 vCPUs (AMD EPYC).", "searches for saddles and their ends with a learned potential, and not DFT (137 atoms): 23 s on one shared H100.", "rev-vdW-DF2 force constants of an adsorbate by finite differences in our DFT code, 5 runs (137 atoms): 1,246 to 2,854 s each on 16 vCPUs (AMD EPYC, Intel Xeon)."]}